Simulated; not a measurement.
{"formula": "Na2H2S", "space_group": "I4/mmm", "property": "spin–orbit splittings at the band edges", "method": {"name": "r²SCAN with spin–orbit coupling", "program": "dft", "known_error": "In our tests on 11 semiconductors with no atom heavier than tellurium, r²SCAN's split-off energies were typically 5% under the measured ones (in Carrier and Wei, arXiv:cond-mat/0403409), while its gaps are usually too narrow, and its spin splittings have had only one test against measurement (Sakano et al., arXiv:1205.3005)."}, "notes": ["The bands, and so the gap, were made self-consistent with spin–orbit coupling, with no atom moved.", "The crystal has an inversion, which with time reversal keeps every level twofold, so no band's spins are split.", "Coordinates of k are in the reciprocal axes of the conventional cell.", "The remaining notes are on the crystal's structure and ground state.", "The gap in r²SCAN is typically 20 to 30% too narrow, by our tests."], "values": {"r²SCAN_gap_without_the_coupling_eV": 4.3, "r²SCAN_gap_with_the_coupling_eV": 4.28, "valence_top_at": "Γ", "conduction_bottom_at": "zone-boundary point k = (0.5, 0, 0.5)", "valence_split_off_energy_eV": 0.071, "valence_spin_splitting_meV": 0, "valence_spin_splitting_coefficient_α_eV_Å": 0, "conduction_spin_splitting_meV": 0, "conduction_spin_splitting_coefficient_α_eV_Å": 0}, "structure": {"cell": {"a": 4.764, "c": 6.423}, "sites": [["Na", "4d", 0, 0.5, 0.25], ["H", "4e", 0, 0, 0.4414], ["S", "2a", 0, 0, 0]], "relaxed_in": "r²SCAN", "starting_structure": "a calculated one from the Alexandria database"}, "ground_state": {"method": "r²SCAN", "program": "dft", "energy_above_hull_meV_per_atom": 39, "magnetic_order": "none"}, "notes_on_the_results": {"notes": ["Without the coupling, the valence edge at Γ has three levels within 137 meV. With it, the second pair of levels there lies 39 meV lower than the first, and the third 170 meV lower. That fits one threefold level which the crystal field has split, with a split-off energy of 71 meV, though the levels' orbitals weren't examined.", "Without the coupling, the conduction edge isn't a threefold level that lies clear of the other bands, so it gets no split-off energy."]}, "run_times": {"this_property": ["r²SCAN+SOC single point with band energies (5 atoms, 5×5×5 k-mesh, with a search for the band edges over many further k-points): 5 s on 16 vCPUs (Intel Xeon)."]}}